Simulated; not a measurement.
{"formula": "SiC", "space_group": "P6_3mc", "property": "refractive index and optical absorption", "method": {"name": "r²SCAN by independent particles, moved to HSE06's gap, without excitons, local fields, phonons or spin–orbit coupling", "program": "our DFT code", "known_error": "In our tests on 54 crystals with direct gaps over 1.2 eV, it missed the refractive index measured below the gap by 3% on average, while Abbe numbers were about a quarter too high, and absorption near the edge was often only half the measured."}, "notes": ["The onsets share the error of HSE06's gap. In our tests on 150 semiconductors to which it gave 1 to 4 eV, HSE06 missed the measured gap by 0.3 eV on average, and was up to about 1 eV too narrow in ionic ones.", "The remaining notes are on the crystal's structure and ground state.", "The gap in r²SCAN is typically 20 to 30% too narrow, by our tests."], "caution": "Some of these results are doubtful; see the notes after them.", "values": {"refractive_index_at_long_wavelengths": 2.5, "electronic_permittivity": 6.23, "refractive_index_at_589_nm": 2.56, "refractive_index_at_589_nm_by_polarisation": {"across c": 2.54, "along c": 2.61}, "birefringence_at_long_wavelengths": 0.057, "birefringence_at_589_nm": 0.065, "abbe_number": 32, "onset_of_direct_absorption_at_1_per_μm_eV": 5.71, "onset_above_band_gap_eV": 2.55, "onset_of_direct_absorption_at_10_per_μm_eV": 5.95, "direct_absorption_at_589_nm_per_μm": 0, "efficiency_of_an_ideal_solar_cell_0.5_μm_thick_by_direct_absorption_percent": 0.0}, "measured": ["The measured electronic permittivity is 6.84, along c, at 300 K, from measured refractive indices, on a single crystal (assessed by Adachi, Optical Constants of Crystalline and Amorphous Semiconductors, 1999).", "The measured electronic permittivity is 6.51, in the basal plane, at 300 K, from measured refractive indices, on a single crystal (assessed by Adachi, Optical Constants of Crystalline and Amorphous Semiconductors, 1999).", "The measured refractive index is 2.616, for light polarised along c, extrapolated to the long-wavelength limit, at 300 K, by minimum deviation, on a single crystal (quoted by Adachi, Optical Constants of Crystalline and Amorphous Semiconductors, 1999).", "The measured refractive index is 2.551, for light polarised in the basal plane, extrapolated to the long-wavelength limit, at 300 K, by minimum deviation, on a single crystal (quoted by Adachi, Optical Constants of Crystalline and Amorphous Semiconductors, 1999).", "An index that is measured with visible or near-infrared light lies above its long-wavelength limit, and the more so the nearer the light is to the gap.", "Measured: electronic permittivity 6.84 (2H, along c).", "Measured: electronic permittivity 6.84 (along c, long-wavelength limit of Cauchy fit to measured indices).", "Measured: electronic permittivity 6.51 (in the basal plane, long-wavelength limit of Cauchy fit to measured indices).", "Measured: refractive index 2.6686 (2H, at 500 nm).", "Measured: refractive index 2.648 (at 546.1 nm, in the basal plane, minimum deviation).", "Measured: refractive index 2.7029 (at 601.6 nm, along c, 300 K, Cauchy fit to Powell's minimum-deviation data).", "Measured: refractive index 2.6295 (at 601.6 nm, in the basal plane, 300 K, Cauchy fit to Powell's minimum-deviation data).", "Measured: refractive index 2.6892 (at 651 nm, along c, 300 K, Cauchy fit to Powell's minimum-deviation data).", "Measured on SiC (α (4H or 6H)): size of the birefringence 0.043 (single crystal, at 589 nm).", "Measured on SiC (6-layer polytype, P63mc): size of the birefringence 0.043 (at 589 nm, Thibault's sodium-light value)."], "structure": {"cell": {"a": 3.075, "c": 5.048}, "sites": [["Si", "2b", "1/3", "2/3", 0], ["C", "2b", "1/3", "2/3", 0.3758]], "relaxed_in": "r²SCAN", "starting_structure": "a measured one from the Crystallography Open Database"}, "ground_state": {"method": "r²SCAN", "program": "our DFT code", "energy_above_hull_meV_per_atom": 0, "magnetic_order": "none"}, "notes_on_the_results": {"notes": ["Every transition is moved up by 0.58 eV, which makes the least direct gap 5.06 eV, as in HSE06. The band gap in HSE06 is 3.16 eV, and without phonons nothing is absorbed between the two.", "The transition across r²SCAN's least direct gap, at M, is forbidden or nearly so: its Kane energy 2|p|²/m is under 0.01 eV. The first transition at that point whose mean Kane energy is 1 eV or more lies 1.43 eV higher.", "Direct absorption that is under 1 per μm, but can still matter in a thick piece, begins at the least direct gap of 5.06 eV.", "Some polarisation reaches 1 per μm at 5.67 eV, and at 5.85 eV all of them do, a spread of 0.19 eV. By axis, it is first reached at 5.67 eV across c and 5.85 eV along c.", "Up to 12 eV, the mean ε₂, smoothed, has peaks of 18 at 7.8 eV and 13 at 8.8 eV.", "Sunlight (AM1.5G) offers 1.2 mA/cm² above the band gap of 3.16 eV, of which a film 500 nm thick on a mirror, with no reflection at its front, absorbs 0.0. With only the radiative loss of a perfect absorber with that gap, a film's efficiency would be 0.0%. That counts only direct absorption. With so indirect a gap a real film also absorbs with a phonon's help, as silicon does, and could be far more efficient.", "The remaining notes are on the crystal's structure and ground state.", "Another structure of this formula is level with the crystal within the error of its estimate. The estimate rests on a stored DFT result in VASP's r²SCAN, shifted by a fit to the scale of our DFT code's r²SCAN. Only the shift depends on a structure that a learned potential relaxed."]}, "run_times": {"this_property": ["Our DFT code, HSE06 single point with band energies (4 atoms, 320 k-points, bands at 1 k-point): 7 s on 16 vCPUs (AMD EPYC).", "Our DFT code, r²SCAN single point with independent-particle optics, 2 runs (4 atoms, 486 k-points): 3 s (1 k-point for the optics, 8 empty bands) and 18 s (11 empty bands) on 4 vCPUs.", "Together these used 3.3 vCPU-minutes."]}}